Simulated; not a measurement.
{"formula": "Gd2H2Br3Cl", "space_group": "P3m1", "property": "altermagnetism and spin splitting", "method": {"name": "r²SCAN+rVV10", "program": "dft", "known_error": "Its classing of a given order agreed with a second analysis for all 137 antiferromagnets in our tests, so it is as sure as the calculated order and structure."}, "notes": ["These values belong to the calculated collinear order, which may well not be the real one, and another order would have others.", "The remaining notes are on the crystal's structure and ground state.", "The gap of a halide in r²SCAN+rVV10 is typically 25 to 35% too narrow, by our tests.", "r²SCAN+rVV10 can choose the wrong magnetic order, or give one to a crystal that really has none."], "structure": {"cell": {"a": 3.843, "c": 13.713}, "sites": [["Gd", "1a", 0, 0, 0], ["Gd", "1a", 0, 0, 0.4882], ["H", "1b", "1/3", "2/3", 0.4896], ["H", "1c", "2/3", "1/3", -0.0001], ["Br", "1b", "1/3", "2/3", 0.1403], ["Br", "1b", "1/3", "2/3", 0.8596], ["Br", "1c", "2/3", "1/3", 0.6292], ["Cl", "1c", "2/3", "1/3", 0.3622]], "relaxed_in": "r²SCAN+rVV10", "starting_structure": "a calculated one from the Open Quantum Materials Database"}, "values": {"is_altermagnet": false, "largest_spin_moment_within_a_sphere_μB": 6.85}, "ground_state": {"method": "r²SCAN+rVV10", "program": "dft", "energy_above_hull_meV_per_atom": 0, "magnetic_order": "antiferromagnetic"}, "notes_on_the_results": {"notes": ["In the calculated order, spins are opposed in 2/3 of the Gd1–Gd1 pairs at 3.84 Å and in 2/3 of the Gd2–Gd2 pairs at 3.84 Å. An element's sites are numbered as they come in the structure. The real crystal's pattern can be another.", "It isn't an altermagnet, since a translation takes one spin's atoms to the other's, which makes the two spins' bands the same at every k-point. None of the orders that were searched is one."]}}